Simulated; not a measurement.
{"what": "The least recoil energy that knocks Br off a surface, as in sputtering and in the ion step of plasma atomic layer etching", "surface": "bare amorphous HfO₂, then modified (O replaced by 2 Br: 1 in the cell, or 0.8 per nm²)", "kick": "It's given to the Br atom, along the outward normal.", "series": "Other records change the material, its ending, the modifier, its coverage, the kicked atoms or the angle.", "method": "Born–Oppenheimer molecular dynamics in plane-wave PAW DFT, with r²SCAN in VASP, a cutoff of 400 eV and no dipole correction. It has Γ alone, Gaussian smearing of 0.08 eV, whose free energy it follows, and the PAW files Br, H, Hf_pv and O.", "search": "The kicked atoms are given one common velocity, and the rest start still, at 0 K. Velocity Verlet moves them on VASP's forces, with no thermostat and a time step that keeps each move under about 0.1 Å. As bonds stretch, the electrons are solved again from spin-polarised starts, and a lower state is taken. A trial near the threshold then goes back to about where that state became the lower. The energy that it still gains is added to the outward motion of the kicked atoms and their ligands. A trial ends once the leading atom has turned back, or has come clear, with whatever it carries, by 2.5 Å more than the covalent radii's sum and at least 4 Å, or by 0.8 Å less once it's over the whole slab and pulled by under 0.2 eV/Å. One that does neither in 1.6 ps or 700 steps, or that nears the slab's next image, counts as not leaving. One that is clear counts as leaving if it has energy to spare. That is its kinetic energy along the normal, less the binding that remains and the numerical drift of the total energy, of which a hot molecule, or one with atoms that weren't kicked, is charged only its rise's share. The binding comes from the slab and the fragment calculated apart, each neutral and as it stands. Kicks are tried until one that takes it off and one that doesn't lie within 6%. That assumes that a stronger kick never does less, which can fail where the atom runs into others or can take them with it. Where that seemed likely, a weaker kick was tried too.", "limits": "This is one site and one direction, and counts only the first flight. What leaves is taken to be neutral, and the electrons stay in their lowest state that was found. Their total spin is free to change, which a real flight may be too quick for, and would then cost more. There are no vibrations, which would spread the threshold, and no spin–orbit coupling, which would lower it for a heavy open-shell atom. It isn't the ion energy at which sputtering begins, since an ion passes on only part of its energy, and that has to be turned outwards.", "check_against_measurements": "Three thresholds in r²SCAN were checked against electron-beam damage. A threshold's largest part is the energy to free an atom, which was checked by 24 elements' cohesive energies, without zero-point or spin–orbit terms. In r²SCAN those are a mean of 0.36 eV (6%) off, and the differences between elements 0.51 eV (25%), of which 94% have the right sign. The three thresholds meet the marks that were set beforehand, and those differences miss theirs, of 20%. Neither check has a surface of this sort, so it's unchecked.", "slab": "Hf₂₈Br₂H₆O₅₈, over 119 Å². The slab was cut from a glass that the learned potential PET-MAD-S 1.6 quenched from the melt, and that r²SCAN+rVV10 relaxed to zero stress. Its lower part is held, and carries three split water molecules. That potential placed the water, and annealed the slab, and r²SCAN+rVV10 then chose among several forms. Of the surface before its modification: This is one patch of 1.2 nm² of one glass, whose sites differ from each other and from other patches'. The modified layer is the lowest, in r²SCAN+rVV10 in our DFT code, of those that learned potentials proposed after 5,145 trial structures. A plasma leaves a layer that is less ordered, and often thicker. Its lattice is r²SCAN+rVV10's, from our DFT code. Its free atoms were relaxed in r²SCAN in VASP, to a largest force of 0.04 eV/Å.", "threshold_in_r²SCAN": {"eV": 6.39, "between_eV": [6.347, 6.696], "found": "where the spare energy vanishes, by interpolation", "the_Br_leaves_just_above_it_as": "Br", "ratio_to_the_frozen_removal_energy": 1.22}, "doubts": ["Some of these results are doubtful; see the notes after them."], "the_kicked_atoms": {"about": "In r²SCAN, before the kick. Bonds are judged by distance, up to 1.25 times the covalent radii's sum, but none is counted between a compound's cations, and only one for an H on a non-metal. Bader's charges scatter by about 0.1 e between like atoms.", "kicked_mass_Da": 79.9, "depth_of_the_Br_under_the_highest_atom_Å": 0.4, "bonds_to_the_rest_Å": {"Br–Hf": [2.7, 2.8]}, "Bader_charges_e": {"the_kicked_Br": -0.64, "mean_of_the_atoms_that_hold_it": {"Hf": 2.57}}, "the_slab's_gap_on_these_k_points_eV": 4.11}, "frozen_removal_energy": {"about": "The energy to take the kicked atoms far away with every atom frozen, theirs and the slab's, as single points on the r²SCAN structure. The slab and the free atoms are each neutral, and each the lowest that a few starting spins led to. The other methods start from r²SCAN's electronic states, and only rVV10 has long-range dispersion. Nothing relaxes, so it's more than a desorption energy.", "eV": {"r²SCAN": 5.24, "r²SCAN+rVV10": 5.4, "PBEsol": 5.31, "RPBE": 4.61, "HSE06": 5.09}, "the_methods": "agree that it costs energy", "spread_eV": 0.79, "spread_%_of_r²SCAN's": 15.1, "moments_in_r²SCAN_μB": {"free Br": 1, "the slab that is left": 1.0}}, "trials_in_r²SCAN": [{"kick_eV": 6.347, "outcome": "Br comes clear, but would fall back", "after_fs": 160, "steps_calculated": 57, "highest_rise_Å": 4.2, "kinetic_energy_along_the_normal_eV": 1.33, "binding_that_remains_eV": 1.3, "spare_eV": -0.04, "gained_by_changes_of_spin_state_eV": 0.01, "drift_of_the_total_energy_%_of_the_kick": 1.1}, {"kick_eV": 6.696, "outcome": "Br leaves", "after_fs": 150, "steps_calculated": 54, "highest_rise_Å": 4.21, "kinetic_energy_along_the_normal_eV": 1.72, "binding_that_remains_eV": 1.29, "spare_eV": 0.35, "gained_by_changes_of_spin_state_eV": 0.01, "drift_of_the_total_energy_%_of_the_kick": 1.1}, {"kick_eV": 7.637, "outcome": "Br leaves", "after_fs": 126, "steps_calculated": 48, "highest_rise_Å": 4.11, "kinetic_energy_along_the_normal_eV": 2.75, "binding_that_remains_eV": 1.28, "spare_eV": 1.41, "gained_by_changes_of_spin_state_eV": 0.01, "drift_of_the_total_energy_%_of_the_kick": 0.8}], "the_slowest_flight_that_left": {"about": "In r²SCAN, after the kick of 6.696 eV. The rise, the kinetic energy and the pull are along the normal, for the centre of mass of the kicked atoms with any ligands that hung on them, less any that have broken away. Their moment is that within the PAW spheres, which hold only part of it.", "columns": ["fs", "rise_Å", "kinetic_energy_eV", "the_cell's_potential_energy_eV", "pull_back_eV_per_Å", "moment_μB"], "rows": [[14.34, 0.57, 6.05, 0.63, 1.79, 0.0], [26.45, 1.01, 5.21, 1.42, 1.89, 0.0], [42.26, 1.55, 4.26, 2.3, 1.64, 0.0], [59.65, 2.08, 3.47, 3.01, 1.36, 0.0], [77.65, 2.57, 2.86, 3.57, 1.09, 0.0], [95.65, 3.02, 2.41, 4.0, 0.88, 0.0], [116.64, 3.51, 2.04, 4.37, 0.64, 0.0], [140.64, 4.02, 1.78, 4.64, 0.4, 0.18]], "hardest_pull_eV_per_Å": 1.93, "at_a_rise_of_Å": 0.83, "as_Br_comes_clear": {"angle_from_the_normal_deg": 20, "kinetic_energy_of_its_sideways_motion_eV": 0.23, "kinetic_energy_of_the_slab_eV": 0.14, "largest_move_of_an_atom_of_the_slab_Å": 0.33}}, "least_energy_of_a_particle_that_could_give_the_kick": {"about": "By the kinematics of one elastic head-on collision, from the r²SCAN threshold. They hold only for one direct hit from behind the atom, as by an electron that has crossed a thin foil, and aren't thresholds for a plasma's ions.", "an_ion_eV": {"He": 35.1, "Ne": 9.92, "Ar": 7.18, "Kr": 6.39, "Xe": 6.79}, "an_electron_keV": 195.0}, "tests_of_the_method": {"The frozen removal energy in r²SCAN on a shifted 2×2 mesh": {"eV": 5.25, "difference_eV": 0.01, "difference_%": 0.2}}, "structure": {"about": "In Å, with atoms counted from 0.", "cell": [[11.045, 0.0, 0.0], [-0.301, 10.819, 0.0], [0.0, 0.0, 25.8]], "symbols": ["O", "O", "O", "Hf", "Hf", "O", "O", "O", "Hf", "O", "Hf", "Hf", "O", "O", "O", "O", "O", "Hf", "O", "Hf", "Hf", "O", "O", "O", "O", "O", "O", "Hf", "O", "O", "Hf", "O", "Hf", "Hf", "O", "Hf", "O", "O", "O", "Hf", "O", "H", "H", "O", "H", "H", "O", "H", "H", "O", "Hf", "O", "O", "O", "O", "O", "Hf", "Hf", "O", "O", "Hf", "O", "O", "Hf", "O", "O", "O", "O", "Hf", "O", "Hf", "O", "Hf", "O", "O", "O", "O", "Hf", "O", "Hf", "O", "Hf", "Hf", "O", "O", "O", "O", "Hf", "O", "O", "O", "Hf", "Br", "Br"], "positions": [[4.261, 1.958, 4.916], [9.528, 8.735, 4.066], [10.165, 4.413, 4.75], [1.026, 4.792, 4.981], [-0.088, 9.996, 4.558], [4.146, 7.474, 2.655], [6.901, 8.256, 4.61], [1.971, 3.436, 3.627], [3.057, 7.979, 4.209], [5.046, 4.194, 6.951], [2.333, 1.742, 4.914], [5.618, 2.347, 6.356], [9.872, 0.572, 5.287], [7.57, 2.533, 5.751], [1.544, 9.102, 3.87], [0.983, 5.385, 6.872], [2.018, 6.307, 4.3], [8.725, 8.243, 5.782], [9.403, 6.454, 6.39], [8.717, 4.309, 6.109], [5.617, 9.168, 6.042], [10.53, 9.066, 6.431], [4.279, 2.08, 8.061], [5.564, 0.263, 6.567], [1.72, 0.124, 5.932], [3.958, 7.954, 6.117], [6.887, 7.56, 6.973], [8.797, 1.012, 6.78], [7.66, 9.826, 6.836], [9.74, 2.813, 7.216], [-0.152, 6.857, 7.828], [7.726, 4.499, 7.956], [0.732, 10.249, 7.7], [0.517, 3.438, 7.92], [1.548, 3.061, 6.13], [6.206, 5.764, 7.69], [1.466, 8.172, 7.661], [6.846, 1.814, 8.203], [5.192, 9.052, 8.168], [3.387, 7.977, 8.179], [6.962, 5.309, 5.578], [6.879, 6.044, 4.958], [6.892, 8.544, 3.691], [1.034, 0.885, 3.479], [0.503, 1.544, 3.021], [2.618, 3.776, 3.006], [4.565, 9.685, 4.312], [4.377, 10.627, 4.22], [3.936, 6.808, 2.0], [4.17, 6.147, 8.282], [4.023, 3.976, 8.755], [9.426, 8.072, 8.842], [9.926, 0.179, 8.29], [10.336, 5.047, 8.612], [5.786, 4.459, 9.593], [2.813, 10.193, 8.573], [5.124, 0.29, 8.657], [7.388, 8.723, 8.738], [0.964, 1.474, 8.354], [3.866, 2.852, 10.598], [7.486, 3.154, 9.601], [-0.053, 3.111, 10.181], [0.501, 6.818, 9.938], [5.073, 4.385, 11.726], [6.789, 6.903, 9.4], [0.474, 9.914, 9.708], [4.432, 0.224, 10.595], [6.659, 10.434, 9.587], [10.744, 1.04, 10.005], [8.434, 4.732, 10.651], [10.423, 5.141, 10.597], [8.742, 1.652, 10.382], [2.271, 10.064, 10.732], [2.052, 4.008, 9.12], [6.362, 2.704, 11.226], [7.956, 8.663, 10.938], [3.058, 8.13, 10.24], [10.293, 8.544, 10.794], [6.304, 5.824, 12.316], [7.631, 6.557, 11.171], [4.525, 3.078, 13.08], [7.697, 10.761, 11.248], [5.067, 1.406, 12.141], [1.569, 1.221, 11.057], [9.719, 10.442, 11.404], [6.699, 0.381, 12.597], [1.004, 4.908, 11.788], [1.952, 3.238, 10.987], [9.621, 6.778, 11.651], [3.446, 5.302, 10.98], [1.043, 8.598, 11.786], [2.108, 6.767, 11.441], [3.303, -0.214, 13.384], [3.072, 6.832, 13.788]], "held_atoms": [0, 1, 2, 3, 4, 5, 6, 7, 8, 9, 10, 11, 12, 13, 14, 15, 16, 17, 18, 19, 20, 21, 22, 23, 24, 25, 26, 27, 28, 29, 30, 31, 32, 33, 34, 35, 36, 37, 38, 39, 40, 41, 42, 43, 44, 45, 46, 47, 48], "kicked_atoms": [92], "direction_of_the_kick": [0, 0, 1], "moves_of_over_0.2_Å_by_the_end_of_the_trial_at_6.696_eV": {"O 66": [-0.1, 0.0, 0.32], "Hf 82": [0.09, -0.02, 0.23], "Br 92": [0.51, 0.56, 4.21]}}, "notes_on_the_results": {"doubts": ["At 6.347 eV much binding remained where the trajectory stopped, 1.30 eV (20% of the kick). That usually means that the fragment still shares charge with the slab, which r²SCAN exaggerates. Any further loss to the slab is neglected.", "At 6.696 eV much binding remained where the trajectory stopped, 1.29 eV (19% of the kick). That usually means that the fragment still shares charge with the slab, which r²SCAN exaggerates. Any further loss to the slab is neglected."]}, "run_times": ["r²SCAN relaxation in VASP (94 atoms): 1,098 s on 16 vCPUs (AMD EPYC).", "single point in VASP (r²SCAN), 7 runs (93 to 94 atoms): 144 to 944 s each on 16 vCPUs (AMD EPYC, Intel Xeon).", "single points of a free atom or molecule in VASP, in several spin states (r²SCAN) (1 atoms): 54 s on 16 vCPUs (AMD EPYC).", "a leg of a r²SCAN trajectory in VASP, 6 runs (94 atoms): 1,526 to 5,351 s each on 16 vCPUs (AMD EPYC, Intel Xeon).", "single points in VASP (r²SCAN, r²SCAN+rVV10, PBEsol, RPBE), 2 runs (93 to 94 atoms): 293 to 368 s each on 16 vCPUs (AMD EPYC, Intel Xeon).", "single points of a free atom or molecule in VASP, in several spin states (r²SCAN, r²SCAN+rVV10, PBEsol, RPBE) (1 atoms): 83 s on 16 vCPUs (AMD EPYC).", "r²SCAN single point in VASP, with Bader's charges by critic2 (94 atoms): 194 s on 16 vCPUs (AMD EPYC).", "single points in VASP (r²SCAN, HSE06), 2 runs (93 to 94 atoms): 1,149 to 1,757 s each on 16 vCPUs (AMD EPYC).", "single points of a free atom or molecule in VASP, in several spin states (r²SCAN, HSE06) (1 atoms): 62 s on 16 vCPUs (Intel Xeon)."]}